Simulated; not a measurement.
{"formula": "Sr6ZrO8", "space_group": "Fm-3m", "property": "lattice thermal conductivity", "of": {"temperature_K": 600}, "method": {"name": "the phonons' Boltzmann equation with three-phonon, four-phonon and isotope scattering, and wave-like tunnelling between branches, on forces from r²SCAN", "program": "The DFT code, phono3py 4.13 and FourPhonon 1.3, with our own scripts for the force constants", "known_error": "In our test of r²SCAN near 300 K on 7 crystals with such strongly damped phonons, it was typically a factor of 1.4 from the measured value, and mostly too low."}, "notes": ["The crystal is taken as perfectly ordered, and any mixing of its elements on one kind of site, as in a solid solution, would usually lower the conductivity, and greatly if their masses differ widely.", "The conductivity is a mean over directions, for the perfect lattice as it is at 0 K, whether or not that survives to this temperature.", "The force constants were fitted to the forces in 42 randomly displaced supercells, with Born charges found by perturbation theory with r²SCAN.", "The strongest bonds set the cubic forces' share, which says little of a loosely held atom.", "The carriers' medians are weighted by the heat that each mode carries, and that of the free path needn't be the product of the other two. These medians follow whichever modes still carry the heat, so more scattering can raise them.", "Branches are counted from the lowest at each wavevector.", "The phonons' mesh has 729 wavevectors, and a listed mode's share of the heat is that of all its equivalent wavevectors together. The modes nearest Γ also stand for the longer waves that the mesh misses, so their shares, and those of the lowest frequencies, depend on the mesh.", "Tunnelling between branches is in the conductivity, and is left out of the shares of the heat and of the medians.", "The grains' walls are taken to scatter every phonon.", "Wavevectors q are in the reciprocal axes of the conventional cell.", "The remaining notes are on the crystal's structure and ground state.", "The gap in r²SCAN is typically 20 to 30% too narrow, by our tests."], "caution": "Some of these results are doubtful; see the notes after them.", "structure": {"cell": {"a": 10.145}, "sites": [["Sr", "24d", 0, 0.25, 0.25], ["Zr", "4a", 0, 0, 0], ["O", "8c", 0.25, 0.25, 0.25], ["O", "24e", 0.211, 0, 0]], "relaxed_in": "r²SCAN", "starting_structure": "a calculated one from the Alexandria database"}, "values": {"conductivity_W_per_m_K": 2.5, "isotopically_pure_conductivity_W_per_m_K": 2.5, "conductivity_in_100_nm_grains_W_per_m_K": 1.9, "frequency_below_which_heat_is_carried_in_100_nm_grains_cm-1": {"50%": 70, "90%": 212}, "percent_of_heat_by_the_lowest_three_branches_in_100_nm_grains": 57, "lattice_thermal_diffusivity_mm2_per_s": 1.1, "isochoric_heat_capacity_MJ_per_m3_K": 2.29, "heat_carriers": {"median_free_path_nm": 22, "median_speed_km_per_s": 3.3, "median_lifetime_ps": 6.7, "percent_of_heat_capacity_that_carries_half_the_heat": 0.5}, "frequency_below_which_heat_is_carried_cm-1": {"50%": 53, "90%": 164}, "percent_of_heat_by_frequency_cm-1": {"0 to 50": 49, "50 to 100": 28, "100 to 150": 11, "150 to 200": 4, "200 to 250": 2, "250 to 300": 1, "over 300": 5}, "percent_of_heat_by_branch": {"1": 25, "2": 21, "3": 22, "4": 4, "5": 2, "6": 8, "7 to 45": 17}, "modes_that_carry_the_most_heat": [{"branch": 3, "at": "q = (1/9, 1/9, 1/9)", "equivalent_wavevectors": 8, "frequency_cm-1": 38, "speed_km_per_s": 5.8, "lifetime_ps": 23, "percent_of_heat": 12.3}, {"branch": 1, "at": "q = (2/9, 2/9, 0)", "equivalent_wavevectors": 12, "frequency_cm-1": 35, "speed_km_per_s": 3.3, "lifetime_ps": 30, "percent_of_heat": 6.1}, {"branch": 2, "at": "q = (2/9, 0, 0)", "equivalent_wavevectors": 6, "frequency_cm-1": 25, "speed_km_per_s": 3.3, "lifetime_ps": 48, "percent_of_heat": 5.7}, {"branch": 1, "at": "q = (2/9, 0, 0)", "equivalent_wavevectors": 6, "frequency_cm-1": 25, "speed_km_per_s": 3.3, "lifetime_ps": 48, "percent_of_heat": 5.7}, {"branch": 1, "at": "q = (1/9, 1/9, 1/9)", "equivalent_wavevectors": 8, "frequency_cm-1": 22, "speed_km_per_s": 3.4, "lifetime_ps": 20, "percent_of_heat": 3.5}, {"branch": 2, "at": "q = (1/9, 1/9, 1/9)", "equivalent_wavevectors": 8, "frequency_cm-1": 22, "speed_km_per_s": 3.4, "lifetime_ps": 20, "percent_of_heat": 3.5}, {"branch": 3, "at": "q = (2/9, 0, 0)", "equivalent_wavevectors": 6, "frequency_cm-1": 44, "speed_km_per_s": 5.9, "lifetime_ps": 8.1, "percent_of_heat": 3.0}, {"branch": 2, "at": "q = (1/3, 1/9, 1/9)", "equivalent_wavevectors": 24, "frequency_cm-1": 41, "speed_km_per_s": 3.3, "lifetime_ps": 8.1, "percent_of_heat": 2.9}], "heat_capacity_weighted_anharmonic_linewidth_percent_of_frequency": 6.6, "cubic_forces_at_classical_thermal_displacements_percent_of_harmonic": 22, "four_phonon_percent_of_heat_carrying_phonons_scattering": 10, "tunnelling_percent_of_conductivity": 19}, "ground_state": {"method": "r²SCAN", "program": "dft", "energy_above_hull_meV_per_atom": 19, "magnetic_order": "none"}, "notes_on_the_results": {"notes": ["The conductivity would be 10% higher without four-phonon scattering, and unchanged in the relaxation-time approximation.", "Our own correction for the longest sound waves, which phono3py's mesh samples poorly, gives 13% of the conductivity.", "Tunnelling isn't calculated again for the mean values without four-phonon scattering, with one isotope of each element and in grains, but is held at 0.47 W/(m K).", "By the fitted force constants, the lowest optical mode at Γ is 70 cm⁻¹, with 99% of its kinetic energy on Sr; and the lowest mode of the waves that double the cell, at L, is 69 cm⁻¹, moving the atoms mostly across the wavevector, with 84% of its kinetic energy on Sr.", "At 600 K its phonons are strongly damped. Heat then also shifts their frequencies, which is left out, and can change the value by a third or more.", "A separate calculation of its harmonic spectrum, by frozen waves, found no imaginary mode at its own wavevectors."]}, "run_times": {"this_property": ["Drawing of randomly displaced supercells: 1 s on 4 vCPUs (AMD EPYC).", "r²SCAN single point, 34 runs: from 12 s (60 atoms, 2 k-points) to 25 s (60 atoms, 4 k-points) on 4 vCPUs (AMD EPYC), summing to 10 min.", "r²SCAN single point, 12 runs: from 10 s (45 atoms, 9 k-points) to 18 s (75 atoms, 2×2×2 k-mesh) on 16 vCPUs (AMD EPYC), summing to 2.5 min.", "r²SCAN DFPT permittivity and Born charges with their ground state (15 atoms, 4×4×4 k-mesh, further k-points of its own for the field's response): 13 s on 16 vCPUs (AMD EPYC).", "phono3py and FourPhonon, phonon Boltzmann transport with three-phonon scattering and randomly sampled four-phonon processes, after a fit of force constants to given forces (15 atoms, 729 three-phonon q-points): 2.1 min on 16 vCPUs (AMD EPYC).", "Together these used 1.9 vCPU-hours."]}}